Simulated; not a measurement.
{"formula": "NaInSnF6", "space_group": "P4_2nm", "property": "effective masses", "method": {"name": "r²SCAN without spin–orbit coupling or phonons, as the bare bands' conductivity masses, averaged over each edge's carriers at 300 K", "program": "The DFT code and BoltzTraP2 26.3.1", "known_error": "We have no test on bands as narrow as its holes', whose masses depend strongly on the functional, and whose real carriers often hop as small polarons, while in our tests the electrons' masses of 12 semiconductors were 8% off HSE06's."}, "notes": ["A carrier's mass is the harmonic mean over directions.", "The distance to the next band is the least at one k-point, among the states within 0.1 eV of the edge.", "Spin–orbit coupling on its heavy atoms can change the masses markedly.", "Coordinates of k are in the reciprocal axes of the conventional cell.", "The remaining notes are on the crystal's structure and ground state.", "The gap of a halide in r²SCAN is typically 25 to 35% too narrow, by our tests."], "values": {"electron_mass_mₑ": 1.5, "electron_masses_by_direction_mₑ": {"in the ab plane": 1.1, "along c": 3.7}, "electron_density_of_states_mass_mₑ": 4.0, "effective_density_of_conduction_states_at_300_K_per_cm3": 2e+20, "conduction_bottom_at": "R", "distance_to_the_next_conduction_band_eV": 0.0, "hole_mass_mₑ": 3.0, "hole_masses_by_direction_mₑ": {"in the ab plane": 2.1, "along c": 16}, "hole_density_of_states_mass_mₑ": 13, "effective_density_of_valence_states_at_300_K_per_cm3": 1.2e+21, "valence_top_at": "near k = (0.31, 0.29, 0.08)", "distance_to_the_next_valence_band_eV": 0.0}, "structure": {"cell": {"a": 5.143, "c": 10.865}, "sites": [["Na", "2a", 0, 0, 0], ["In", "2a", 0, 0, 0.3331], ["Sn", "2a", 0, 0, 0.6734], ["F", "4c", 0.1823, 0.1823, 0.1844], ["F", "4c", 0.1986, 0.1986, 0.4665], ["F", "4c", 0.2053, 0.2053, 0.8265]], "relaxed_in": "r²SCAN", "starting_structure": "a calculated one from the Alexandria database"}, "ground_state": {"method": "r²SCAN", "program": "dft", "energy_above_hull_meV_per_atom": 52, "magnetic_order": "none"}, "run_times": {"this_property": ["r²SCAN single point with band energies, 2 runs (18 atoms, 75 k-points): 15 s (bands at 2 k-points) and 33 s (bands at 30 k-points) on 4 vCPUs (Intel Xeon).", "r²SCAN single point with band energies, 5 runs (18 atoms, 75 k-points): from 19 s (bands at 254 k-points) to 69 s (bands at 320 k-points) on 16 vCPUs (Intel Xeon), summing to 2.9 min.", "BoltzTraP2, band interpolation and Boltzmann transport (18 atoms, 4 bands, 665 irreducible k-points): 14 s on 4 vCPUs (AMD EPYC).", "Together these used 51 vCPU-minutes."]}}